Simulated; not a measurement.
{"formula": "CsZnNpS3", "space_group": "Cmcm", "property": "magnetic ground state among collinear orders", "method": {"name": "r²SCAN+rVV10", "program": "dft", "known_error": "On compounds of Ce, Yb and the actinides in our tests, it told rightly whether a magnet has a net moment or is an antiferromagnet in 29 of 41, and gave moments to 30 of 43 that have no magnetic order."}, "notes": ["The moments are spins alone, and a site's is that within a sphere whose radius is about 0.4 of its atom's shortest bond.", "The values with spin–orbit coupling rest on a further run, with no atom moved and the spins started along c. All the others leave it out. A small change in an actinide's spin doesn't show that the coupling matters little.", "A partly filled 5f shell has several states in r²SCAN, and a calculation can end in one that is up to 0.1 eV per atom above the lowest, with another gap and another ranking of the magnetic orders.", "The moments on neptunium are the spins alone, without the orbital moment, which opposes the spin and is usually as large or larger. The real moments on neptunium, and their order, may be quite different, or they may vanish.", "r²SCAN puts the filled 5f levels of neptunium too high and the empty ones too low, so the real gap may be much wider than r²SCAN's.", "With spin–orbit coupling a gap in r²SCAN+rVV10 is usually too narrow, so it needn't be nearer the real one than the gap without."], "caution": "Some of these results are doubtful; see the notes after them.", "structure": {"cell": {"a": 4.084, "b": 15.21, "c": 10.805}, "sites": [["Cs", "4c", 0, 0.2616, 0.25], ["Zn", "4c", 0, 0.5417, 0.25], ["Np", "4a", 0, 0, 0], ["S", "4c", 0, 0.9497, 0.25], ["S", "8f", 0, 0.3819, 0.5664]], "relaxed_in": "r²SCAN+rVV10", "starting_structure": "a calculated one from the Open Quantum Materials Database"}, "values": {"magnetic_order": "ferromagnetic", "kind_of_order_is_decided_in_this_method": false, "net_moment_μB_per_formula_unit": 4.0, "magnetisation_T": 0.28, "site_moments_μB": {"Np": 3.65}, "with_spin_orbit": {"sizes_of_spin_moments_μB": {"Np": 3.51}, "net_spin_moment_μB_per_formula_unit": 3.88}, "without_it_on_the_same_k_points": {"sizes_of_spin_moments_μB": {"Np": 3.66}, "net_spin_moment_μB_per_formula_unit": 4.0}, "list_of_orders": [{"order": "spins opposed in none of the Np–Np pairs at 4.08 Å, none at 5.40 Å and all at 7.87 Å", "energy_meV_per_magnetic_atom": -0.2}, {"order": "parallel spins", "energy_meV_per_magnetic_atom": 0}, {"order": "spins opposed in none of the Np–Np pairs at 4.08 Å, half at 5.40 Å and none at 7.87 Å", "energy_meV_per_magnetic_atom": 0.6}, {"order": "spins opposed in none of the Np–Np pairs at 4.08 Å, all at 5.40 Å and all at 7.87 Å", "energy_meV_per_magnetic_atom": 0.7}]}, "ground_state": {"method": "r²SCAN+rVV10", "program": "dft", "energy_above_hull_meV_per_atom": 3}, "notes_on_the_results": {"notes": ["By their coarse meshes of k-points, the list's energies can be several meV off.", "The magnetic order is undecided, since the lowest states are too close to rank with confidence. One of them has opposed spins and no net moment, and the values are for another. The pairs that S bridges at over 140° are Np–S–Np at 5.40 Å (148°).", "This is the lowest state found from nine collinear starts. The list's distances and energies, per Np, are from rougher runs with fewer k-points, on the structure relaxed from parallel spins. With the full k-points, and relaxed only where that promised a gain, the best other state lies within 0.1 meV per Np of it. The gap depends on the order: in r²SCAN+rVV10 and on the same k-points, another state, with opposed spins and no net moment, has a gap that is 0.07 eV wider. In the rougher runs, an opposed order at +1.7 meV per Np has a gap in r²SCAN+rVV10 that is 0.61 eV wider than parallel spins'. The list leaves out further states, from +0.9 up.", "A run with spin–orbit coupling can settle in several states, so it was started both afresh and from the saved density of a run without the coupling. The start from the density gives the values with the coupling, since it ended 182 meV per Np atom below the fresh start, which had no gap, or one under 0.05 eV. These starts can't rule out a still lower state. Each run that read the density was on the DFT code, and its time includes a repeat of the run that saved it."]}}